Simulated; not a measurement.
{"formula": "C6H8N4O2", "space_group": "P2_1/c", "property": "relaxed structure and formation energy", "method": {"name": "r²SCAN+rVV10", "program": "dft", "known_error": "On molecular and organic crystals with hydrogen in our tests, none with a Hubbard U, it put 14 formation energies 0.1 eV per atom below their measured enthalpies, and made volumes 5% too small, on average. Its competing phases and elements may have used any of our builds. Put on one zero, their energies agreed within 0.13 meV per atom in nine of ten, but about one magnetic run in fifty ended in another state."}, "notes": ["The hull is built from a list of measured and predicted phases of these elements, in the same method. Most of those were relaxed by a learned potential and then loosely by DFT, which in a few left the potential's cell as it was.", "The formation energy leaves out zero-point energy, which matters with so much hydrogen, and in our tests those of compounds rich in N–H bonds lay 0.06 to 0.19 eV per atom below their measured enthalpies.", "The cohesive energy is relative to free atoms, and not to free molecules.", "An organic compound can lie far above the hull and still keep, since its bonds change only over high barriers.", "The groups are judged by their atoms' distances, and leave out bonds to metals.", "A label such as C1 counts that element's sites, in the structure's order.", "The formation energy is relative to graphite, H₂ molecules, O₂ molecules and N₂ molecules."], "caution": "Some of these results are doubtful; see the notes after them.", "structure": {"cell": {"a": 3.492, "b": 12.875, "c": 6.871, "beta": 92.9}, "sites": [["C", "4e", 0.0708, 0.0609, 0.1709], ["C", "4e", 0.1348, 0.6058, 0.4842], ["C", "4e", 0.2183, 0.5477, 0.6569], ["H", "4e", 0.0084, 0.1738, 0.3822], ["H", "4e", 0.2744, 0.7452, 0.3562], ["H", "4e", 0.2937, 0.0684, 0.449], ["H", "4e", 0.5111, 0.7171, 0.5625], ["O", "4e", 0.4129, 0.5857, 0.7971], ["N", "4e", 0.1497, 0.1084, 0.3407], ["N", "4e", 0.2539, 0.7103, 0.4878]], "relaxed_in": "r²SCAN+rVV10", "before_relaxation": {"source": "a measured one from the Crystallography Open Database", "space_group": "P2_1/c", "cell": {"a": 3.62, "b": 12.955, "c": 7.022, "beta": 94.63}, "sites": [["C", "4e", 0.0683, 0.0622, 0.1683], ["C", "4e", 0.1309, 0.6053, 0.4839], ["C", "4e", 0.2111, 0.5468, 0.657], ["H", "4e", 0.03, 0.168, 0.374], ["H", "4e", 0.248, 0.7342, 0.375], ["H", "4e", 0.266, 0.077, 0.425], ["H", "4e", 0.479, 0.718, 0.567], ["O", "4e", 0.396, 0.584, 0.7962], ["N", "4e", 0.1579, 0.1107, 0.336], ["N", "4e", 0.2498, 0.7094, 0.4916]]}}, "values": {"formation_energy_eV_per_atom": -0.298, "energy_above_hull_meV_per_atom": 161, "cohesive_energy_eV_per_atom": 4.79, "band_gap_eV": 0.61, "gap_is_direct": false, "least_direct_gap_eV": 0.64, "density_g_per_cm3": 1.81, "volume_Å3_per_atom": 7.71, "magnetic_order": "none", "covalent_groups_of_non_metals_per_formula_unit": {"C6H8N4O2": 1}, "dimensions_of_bonding": 0, "is_polar": false, "nearest_neighbours_Å": {"H–N": 1.02, "C–O": 1.25, "C–N": 1.33}, "neighbours": {"C1 and C2": "1 N at 1.33 to 1.41 Å and 2 C at 1.38 to 1.49 Å", "C3": "1 O at 1.25 Å and 2 C at 1.42 and 1.49 Å", "H1": "1 N at 1.02 Å, facing 1 N at 1.99 Å (N–H···N 169°)", "H2": "1 N at 1.02 Å, facing 1 O at 2.27 Å (N–H···O 127°)", "H3": "1 N at 1.02 Å, facing 1 O at 1.99 Å (N–H···O 143°)", "H4": "1 N at 1.02 Å, facing 1 N at 2.61 Å (N–H···N 126°)", "O": "1 C at 1.25 Å", "N1 and N2": "2 H at 1.02 Å (108 to 116° apart) and 1 C at 1.33 to 1.41 Å"}, "lowest_mixture_of_other_formulas": [{"formula": "NH4CH2O2N", "space_group": "Ibam", "share_of_atoms": 0.55, "formation_energy_eV_per_atom": -0.731, "structure_is_from": "the Materials Project"}, {"formula": "C3H6N6", "space_group": "P2_1/c", "share_of_atoms": 0.25, "formation_energy_eV_per_atom": -0.23}, {"formula": "C", "share_of_atoms": 0.2}], "energy_above_that_mixture_meV_per_atom": 161}, "measured": ["Measured at 100 K: a = 3.620 Å, b = 12.955 Å, c = 7.022 Å and β = 94.63° (Sato et al., CrystEngComm, 2017; COD 7227231). The relaxed volume is 6.0% smaller. In the measured cell, the relaxed fractional coordinates put every atom but H within 0.07 Å of its measured place, and every H within 0.23 Å. A measured place of H is often rough, above all where it was found with X-rays, which hardly see H and put it too near the atom that it is bonded to.", "Measured: volume 8.21 Å³/atom (100 K, diffraction)."], "notes_on_the_results": {"notes": ["DFT reaches this structure both by itself and after a learned potential has taken the relaxation's first steps. No distortion of lower symmetry was looked for, except any that an order of spins or orbitals brings, so the crystal may be unstable against one.", "With a gap as narrow as this crystal's, r²SCAN+rVV10 can put the wrong valley lowest, as it does in Ge.", "Its volume ends 6% smaller than in the measured structure from which it began. The calculation leaves out thermal and zero-point expansion.", "The strongest bonds, judged by their lengths, form separate C₆H₈O₂N₄ groups, and the shortest contact between those is H–N at 1.99 Å. Between atoms other than H it is O–N at 2.87 Å.", "Learned potentials relaxed some other structures of this formula and put them higher, and DFT didn't calculate them. The nearest is in space group P2_12_12_1, and is estimated to lie about 235 meV per atom higher.", "The relaxed crystal is itself among the listed phases, and the Materials Project or the COD lists a sample in its space group.", "No moments survive from a start with parallel spins.", "The band gap is indirect, from a point near k = (0.2, 0, 0.07) to a point near k = (0.1, 0, 0.17). At their nearest, the two edges' k-points lie 0.19 Å⁻¹ apart. The least direct gap lies at a point near k = (0.17, 0.04, 0.08). Here k is in the reciprocal axes of the conventional cell.", "In our tests on crystals of molecules, so narrow a gap in r²SCAN+rVV10 was typically 25 to 40% narrower than HSE06's, which may itself be too narrow."]}, "run_times": {"relaxation_and_ground_state": ["The learned potential PET-MAD, first guess at the structure, which DFT may not use (40 atoms): 32 s on 4 vCPUs (AMD EPYC).", "r²SCAN+rVV10 single point, 2 runs (40 atoms, spin-polarised): 24 s (36 k-points) and 48 s (30 k-points) on 4 vCPUs (Intel Xeon).", "r²SCAN+rVV10 relaxation, 4 runs (40 atoms): from 22 s (30 k-points, 11 steps) to 39 s (56 k-points, 15 steps) on 4 vCPUs, summing to 1.9 min.", "r²SCAN+rVV10 relaxation (40 atoms, 128 k-points, 2 steps): 3 s on one H100 GPU.", "r²SCAN+rVV10 single point with band energies, 2 runs (40 atoms, 72 k-points): 3 s (bands at 150 k-points) and 4 s (bands at 35 k-points) on one H100 GPU.", "r²SCAN+rVV10 single point with band energies (40 atoms, 72 k-points, bands at 25 k-points): 17 s on 4 vCPUs (AMD EPYC 9R45).", "Together these used 16 vCPU-minutes and 10 s of an H100."]}}